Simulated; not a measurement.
{"formula": "AgBi2Se3Cl", "space_group": "P2_1/m", "property": "point defect", "of": {"defect": "Ag vacancy"}, "method": {"name": "r²SCAN+rVV10 supercell at one k-point, searched from several starting structures in PBEsol, corrected for its size, and set against HSE06's band edges", "program": "VASP 6.6.1, with our DFT code for the band edges and the permittivity, and pydefect 0.10.1 for the correction"}, "notes": ["Charges from +1 to −1 were calculated, in a supercell of 56 atoms whose images lie 11.5 Å apart. There, at one mean-value k-point, away from Γ, VASP relaxed eight defect structures with PBEsol, and then, with r²SCAN+rVV10, the best at each charge that the defect held. A relaxation stops, often at its first step in the second functional, once it is predicted to gain under 4 meV more in the first or 8 meV in the second, and that gain is counted. One that runs out of steps may have up to 50 meV left. The size correction (after Kumagai and Oba) uses a static permittivity of 21 to 115 by axis.", "The remaining notes are on the crystal's structure and ground state.", "r²SCAN+rVV10 puts Cu's and Ag's filled d levels too high, so such a compound's gap is typically 0.6 to 1.1 eV too narrow, and can close.", "With spin–orbit coupling a gap in r²SCAN+rVV10 is usually too narrow, so it needn't be nearer the real one than the gap without."], "caution": "Some of these results are doubtful; see the notes after them.", "values": {"host_band_gap_eV": 1.1, "stable_charges": [1, -1], "further_charges_may_be_stable": true, "transition_levels": [{"charges": "+1/-1", "above_valence_band_eV": 0.09, "below_conduction_band_eV": 1.01}], "formation_energy_with_fermi_level_at_valence_band_top_eV": {"+1": 0.46, "-1": 0.64}, "formation_energy_with_fermi_level_in_mid_gap_eV": 0.09, "growth_for_these_energies": {"favours_the_defect": "most", "chemical_potentials_from_elements_at_0_K_eV": {"Ag": -0.25}, "in_equilibrium_with": ["solid BiSeCl from the Materials Project", "solid AgSe₂ (structure by analogy)", "solid Bi₂Se₃ from the Materials Project"]}, "opposite_growth": {"chemical_potentials_from_elements_at_0_K_eV": {"Ag": 0.0}, "in_equilibrium_with": ["elemental Ag"], "adds_to_formation_energy_eV": 0.25}}, "structure": {"cell": {"a": 8.025, "b": 4.105, "c": 11.145, "beta": 104.13}, "sites": [["Ag", "2e", 0.0488, 0.25, 0.4136], ["Bi", "2e", 0.1912, 0.25, 0.9329], ["Bi", "2e", 0.5334, 0.25, 0.3425], ["Se", "2e", 0.0458, 0.25, 0.151], ["Se", "2e", 0.2024, 0.25, 0.6649], ["Se", "2e", 0.69, 0.25, 0.5884], ["Cl", "2e", 0.5948, 0.25, 0.9021]], "relaxed_in": "r²SCAN+rVV10", "starting_structure": "a measured one from the Crystallography Open Database"}, "ground_state": {"method": "r²SCAN+rVV10", "program": "our DFT code", "energy_above_hull_meV_per_atom": 0, "magnetic_order": "none"}, "notes_on_the_results": {"notes": ["Aligned by the mean electrostatic potential, HSE06's valence-band top lies 0.28 eV below r²SCAN+rVV10's, and its conduction-band bottom 0.13 eV above r²SCAN+rVV10's, whose gap is 0.69 eV with the supercell's settings. These values leave out spin–orbit coupling, which narrows the ground state's gap by 0.23 eV. Unless it is said below, a deep level stays put while those edges move, so its depth changes by that edge's shift.", "The level (+1/−1) takes more than one electron at once, but there the charge 0 lies 0.09 eV higher by a hydrogen-like estimate, so near that a negative U isn't shown.", "At a charge of −1, its 6 nearest Se (at first 2.77 to 2.94 Å away) move by under 0.05 Å on average, and its 2 nearest Ag (at first 3.05 Å away) move about 0.05 Å inwards. At a charge of +1, its 6 nearest Se (at first 2.77 to 2.94 Å away) move by up to 0.1 Å outwards and 0.7 Å inwards, and its 2 nearest Ag (at first 3.05 Å away) move about 0.1 Å outwards, and two Se have formed a bond of 2.42 Å.", "Cl₂ is taken as no richer than at 1000 K and 1 bar, and all else is at 0 K. With the Fermi level less than 0.47 eV below the conduction-band bottom its energy is below zero, so it would form until it had pushed the Fermi level back.", "The level (+1/−1) lies so near the valence-band top that the charge +1 may not be stable."], "on_the_method": {"known_error": "This sort of defect wasn't checked systematically, but donors' levels deeper than 0.1 eV were 0.4 eV from measured ones on average, and anion vacancies' 0.6 eV; formation energies were 0.5 eV off for Schottky and Frenkel pairs, nearly all in halides, and a like calculation of neutral oxygen vacancies was 0.8 eV off."}}, "run_times": {"this_property": ["Our DFT code, r²SCAN single point (14 atoms, 30 k-points): 15 s on 4 vCPUs (AMD EPYC).", "Our DFT code, r²SCAN single point (14 atoms, 120 k-points): 10 s on 16 vCPUs (AMD EPYC).", "Our DFT code, r²SCAN single point with band energies, 2 runs (14 atoms, 70 k-points): 16 s (bands at 79 k-points) and 20 s (bands at 134 k-points) on 16 vCPUs (AMD EPYC).", "Our DFT code, r²SCAN single point with band energies, 3 runs (14 atoms, 70 k-points): from 20 s (bands at 5 k-points) to 22 s (bands at 10 k-points) on 4 vCPUs (AMD EPYC), summing to 63 s.", "Our DFT code, HSE06 single point with band energies (14 atoms, 48 k-points, bands at 6 k-points): 5.1 min on 16 vCPUs (AMD EPYC).", "Our DFT code, HSE06 single point (14 atoms, 48 k-points): 3.6 min on 16 vCPUs (AMD EPYC).", "Our DFT code, r²SCAN single point with band energies (14 atoms, 70 k-points, bands at 4 k-points): 19 s on 4 vCPUs (AMD EPYC).", "Our DFT code, r²SCAN DFPT Γ-point phonons, permittivity and Born charges with their ground state (14 atoms, 70 k-points, 270-point k-mesh for the density and further k-points of its own for the field's response): 5.3 min on 16 vCPUs (AMD EPYC).", "Our DFT code, r²SCAN DFPT Γ-point phonons with their ground state (14 atoms, 240 k-points): 2.6 min on 16 vCPUs (AMD EPYC).", "pydefect, finite-size charge corrections, 7 runs: 2 to 3 s each on 4 vCPUs, summing to 20 s.", "Its runs, timed or not, include those on the perfect crystal, and any on an element, but not those behind its hull of competing phases."]}}